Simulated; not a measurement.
{"material": "amorphous SiO₂/largely crystalline HfO₂ with an oxide layer of Sc, at 3.6×10¹⁴ cations/cm²", "family": "thinner and thicker dipole layers between amorphous silica and largely crystalline hafnia", "design": {"dopant": "Sc", "codopant": null, "share": 50, "cations": 4}, "added_cations_1e14_per_cm2": {"Sc": 3.63}, "method": "Learned potentials made this structure. NEP89 quenched the two films, and PET-MAD relaxed them, and then, with every mass set to 25 u, melted the middle of the stack at 5000 K, held it at 3200 K for 4.5 ps, cooled it to 1400 K in 9 ps and then to 100 K, and relaxed it. r²SCAN at 500 eV (PAW, Γ point, dipole correction) then relaxed it for up to 12 steps, towards 0.12 eV/Å. Atoms tagged 0 stayed where the potentials put them, and those tagged 2 moved as one body. The undoped stacks' and crystalline oxides' values were calculated beforehand in the DFT code, with the same PAW files. A threshold shift is the vacuum step of a blank, which is the same stack with a layer of HfO₂, less this stack's. The blank's layer has as many cations as this one. What HSE06 adds to the blank is taken from a blank with eight. No cell was tested for whether bonds still join the silica to the hafnia.", "check_against_measurements": "At this dose the method failed its check. With La, Al and Y, mean shifts from the blank were 0.165 V off, where predicting no shift gives 0.166, though the three came out in the measured order. From the stack with no layer, which wasn't the check's zero, they were 0.05 V off. The measured values were interpolated or scaled from other doses, and the other elements and quantities are unchecked at this one. Measured with Sc alone, in other stacks: −0.05 V for a whole film of its oxide, with fixed charge taken out (Adachi et al., ECS Transactions 11(4), 157, 2007).", "limits": "There is no silicon channel, gate metal or fixed charge, and the layer was put at the interface by hand. The potentials have no explicit long-range electrostatics. PET-MAD's energies favour large dipoles more than r²SCAN's do, so it probably exaggerates differences between layers. The slab's free faces can set its gap. The melt's height is fixed by an assumed volume for each oxide, which the added thickness mostly repeats.", "note": "This is one small glass. Its step scatters from glass to glass by 0.6 to 1.2 V, depending on the layer, so only the mean of many is a prediction. A state's shares are as the DFT code divides it among the atoms, and another division would give other shares.", "zero_of_the_shifts": "The blank only adds HfO₂ to HfO₂, which should shift nothing, yet its vacuum step lies 0.21 ± 0.05 V from that of the stack with no layer, for an unknown cause. So the zero of these shifts is unsure by about that much, and those from the blank were mostly more negative than the measured ones. This layer's mean shift is negative from the blank and positive from the stack with no layer, so the calculation doesn't show which way it moves a threshold.", "threshold_shift_of_all_cells_V": {"mean": -0.007, "standard_error": 0.067, "cells": 128, "mean_from_the_stack_with_no_layer": 0.206}, "r2SCAN": {"vacuum_step_hafnia_less_silica_eV": -1.856, "slab_gap_eV": 4.12, "highest_filled_state_shares": {"Si": 0.03, "O": 0.95, "Hf": 0.02, "Sc": 0.01}, "lowest_empty_state_shares": {"Si": 0.0, "O": 0.4, "Hf": 0.6, "Sc": 0.0}, "threshold_shift_V": 0.113, "largest_force_left_eV_per_angstrom": 0.075, "dopants": {"Sc": {"effective_coordination_number": 4.75, "oxygen_bond_angstrom": 2.1, "share_of_its_oxygens_on_Si": 0.67, "share_of_its_oxygens_on_Hf": 0.67}}, "Si_O_Si_bridges": 39, "oxygens_on_one_Si": 18, "O_O_bonds": 0}, "structure_from_the_learned_potentials": {"cell_angstrom": [10.5, 10.5, 28.0], "elements": "Si O O O O O O Si O Si O O Si O Si Si O O O O O O O Si O Si Si Si O Si O O Si O Si O O O Si Si O O O O O O Si Si O O O O O O Si Si O O O O O Si Si O O O O Si O Si O Si O Hf Hf O Hf Hf Hf O O Hf Hf O O Hf Hf O Hf O O O O O O O Hf O Hf Hf O O O Hf O O O O O O Hf O O Hf O O O Hf O O O Hf O O O Hf O Hf O O O O O O O Hf Hf O Hf Hf O O O O O Sc Sc O O O O Sc O Sc", "tags": "0001010101010001011001101010100111000001011010011110001100101100101111101222212122212212112121222111122122112211111112222221122111212121122121111111111111", "positions_angstrom": [[4.192, 7.309, 6.468], [10.113, 2.678, 7.144], [5.676, 0.878, 5.346], [5.801, 8.592, 15.272], [7.445, 2.252, 6.851], [1.333, 9.538, 11.721], [2.158, 2.069, 6.622], [5.421, 9.984, 11.216], [2.629, 6.923, 6.24], [8.335, 0.946, 15.948], [1.363, 6.406, 8.568], [0.392, 5.346, 10.993], [7.486, 5.762, 8.802], [6.693, 7.176, 8.689], [5.198, 10.013, 6.165], [8.193, 0.31, 9.968], [8.448, 8.192, 6.601], [7.643, 5.194, 10.293], [7.388, 6.728, 12.375], [10.499, 6.681, 6.2], [5.989, 3.708, 5.478], [3.383, 3.42, 10.706], [9.51, 8.403, 12.558], [3.377, 1.341, 7.418], [3.872, 0.135, 11.448], [1.363, 6.176, 6.94], [10.331, 9.057, 11.331], [5.959, 2.256, 6.228], [5.947, 9.669, 12.69], [1.162, 3.162, 7.304], [6.44, 9.789, 7.186], [5.25, 6.183, 10.549], [1.147, 6.563, 10.162], [8.624, 1.046, 14.368], [8.837, 1.728, 7.448], [5.156, 6.067, 6.108], [8.263, 9.516, 9.004], [6.666, 4.734, 7.848], [5.213, 7.354, 9.306], [0.357, 4.954, 12.587], [4.788, 8.552, 5.562], [1.899, 0.841, 13.351], [2.625, 6.563, 10.806], [4.737, 2.256, 7.328], [6.656, 0.417, 10.539], [1.644, 3.34, 8.859], [6.424, 5.077, 6.254], [5.707, 3.547, 13.619], [5.76, 1.978, 13.383], [9.76, 5.903, 13.312], [1.876, 5.187, 13.224], [8.926, 6.031, 8.118], [8.643, 1.626, 9.056], [3.774, 10.405, 6.834], [2.302, 0.328, 11.837], [6.612, 5.683, 11.439], [4.245, 7.67, 8.065], [7.83, 5.786, 5.753], [5.193, 8.722, 10.207], [1.404, 4.589, 6.617], [0.152, 7.881, 10.264], [8.738, 7.155, 13.242], [8.938, 6.659, 6.608], [8.978, 0.225, 6.836], [2.501, 2.676, 17.683], [2.813, 1.052, 8.915], [10.391, 3.441, 12.871], [2.434, 2.382, 9.898], [1.596, 1.541, 11.004], [4.273, 8.188, 14.902], [6.144, 8.47, 17.85], [8.029, 9.513, 7.394], [6.758, 0.574, 16.38], [9.575, 1.511, 22.228], [4.327, 9.344, 21.127], [0.829, 7.905, 22.651], [6.076, 1.509, 22.228], [7.775, 4.201, 16.421], [9.575, 6.76, 22.227], [4.055, 9.489, 19.028], [2.577, 8.228, 20.834], [7.825, 9.347, 21.13], [2.577, 6.757, 22.224], [4.313, 4.144, 19.044], [0.823, 5.464, 22.593], [0.826, 4.094, 21.125], [9.741, 5.944, 18.518], [7.821, 5.467, 22.6], [2.561, 0.702, 15.262], [1.084, 9.38, 19.008], [7.827, 2.659, 22.654], [0.42, 1.314, 18.324], [6.077, 2.98, 20.838], [2.455, 10.137, 16.983], [7.828, 7.908, 22.654], [4.326, 7.905, 22.653], [7.825, 4.097, 21.128], [4.019, 6.67, 18.572], [7.503, 7.934, 16.473], [5.98, 10.304, 18.405], [7.867, 10.042, 19.057], [2.576, 2.977, 20.833], [4.324, 2.656, 22.652], [9.784, 10.144, 18.45], [7.821, 0.218, 22.602], [9.564, 0.258, 20.643], [6.319, 3.555, 17.592], [3.716, 9.684, 14.468], [0.829, 2.656, 22.652], [2.572, 0.253, 20.642], [2.55, 5.08, 18.258], [4.069, 6.922, 13.907], [1.333, 6.775, 18.306], [3.077, 5.451, 14.983], [9.628, 4.858, 16.84], [9.162, 10.171, 16.565], [8.792, 2.372, 16.644], [0.827, 9.344, 21.126], [9.575, 8.232, 20.839], [6.072, 0.257, 20.642], [0.823, 0.215, 22.595], [4.326, 4.095, 21.125], [2.573, 5.503, 20.641], [7.865, 5.049, 18.901], [4.532, 1.319, 18.407], [6.076, 6.757, 22.227], [6.07, 5.506, 20.641], [2.774, 8.172, 18.037], [0.874, 1.886, 15.439], [6.844, 3.985, 14.699], [4.327, 0.214, 22.598], [9.076, 7.729, 17.858], [6.077, 8.23, 20.839], [4.187, 4.871, 16.674], [9.564, 5.507, 20.642], [5.794, 5.51, 18.459], [2.447, 0.805, 18.633], [9.576, 2.981, 20.839], [2.576, 1.508, 22.225], [4.505, 2.855, 17.131], [4.326, 5.463, 22.597], [4.216, 1.672, 15.539], [8.356, 7.561, 14.731], [0.729, 4.3, 18.945], [4.19, 4.121, 13.951], [10.422, 1.728, 13.666], [5.715, 0.215, 14.307], [5.902, 4.468, 12.227], [1.71, 4.799, 16.346], [9.425, 10.416, 11.006], [3.25, 7.596, 16.107], [0.44, 3.112, 17.068], [6.844, 6.076, 16.736], [3.544, 5.091, 11.727]]}, "structure_after_r2SCAN": {"cell_angstrom": [10.5, 10.5, 28.0], "elements": "Si O O O O O O Si O Si O O Si O Si Si O O O O O O O Si O Si Si Si O Si O O Si O Si O O O Si Si O O O O O O Si Si O O O O O O Si Si O O O O O Si Si O O O O Si O Si O Si O Hf Hf O Hf Hf Hf O O Hf Hf O O Hf Hf O Hf O O O O O O O Hf O Hf Hf O O O Hf O O O O O O Hf O O Hf O O O Hf O O O Hf O O O Hf O Hf O O O O O O O Hf Hf O Hf Hf O O O O O Sc Sc O O O O Sc O Sc", "tags": "0001010101010001011001101010100111000001011010011110001100101100101111101222212122212212112121222111122122112211111112222221122111212121122121111111111111", "positions_angstrom": [[4.192, 7.309, 6.468], [10.113, 2.678, 7.144], [5.676, 0.878, 5.346], [5.657, 8.389, 15.074], [7.445, 2.252, 6.851], [1.314, 9.442, 11.326], [2.158, 2.069, 6.622], [5.379, 9.995, 11.156], [2.629, 6.923, 6.24], [8.124, 0.81, 15.793], [1.363, 6.406, 8.568], [0.318, 5.185, 10.878], [7.486, 5.762, 8.802], [6.693, 7.176, 8.689], [5.198, 10.013, 6.165], [8.157, 0.317, 9.956], [8.448, 8.192, 6.601], [7.597, 5.166, 10.284], [7.336, 6.785, 12.283], [10.499, 6.681, 6.2], [5.989, 3.708, 5.478], [3.381, 3.441, 10.707], [9.561, 8.381, 12.574], [3.377, 1.341, 7.418], [3.818, 0.114, 11.402], [1.363, 6.176, 6.94], [10.258, 8.98, 11.234], [5.959, 2.256, 6.228], [5.899, 9.628, 12.614], [1.162, 3.162, 7.304], [6.44, 9.789, 7.186], [5.199, 6.193, 10.532], [1.029, 6.484, 10.143], [8.412, 0.93, 14.22], [8.837, 1.728, 7.448], [5.156, 6.067, 6.108], [8.263, 9.516, 9.004], [6.666, 4.734, 7.848], [5.213, 7.354, 9.306], [0.229, 4.802, 12.469], [4.788, 8.552, 5.562], [1.647, 0.543, 13.191], [2.462, 6.574, 10.87], [4.737, 2.256, 7.328], [6.614, 0.435, 10.491], [1.644, 3.34, 8.859], [6.424, 5.077, 6.254], [5.582, 3.464, 13.512], [5.62, 1.907, 13.205], [9.649, 5.802, 13.153], [1.726, 5.032, 13.146], [8.926, 6.031, 8.118], [8.643, 1.626, 9.056], [3.774, 10.405, 6.834], [2.215, 0.233, 11.67], [6.56, 5.683, 11.411], [4.245, 7.67, 8.065], [7.83, 5.786, 5.753], [5.173, 8.737, 10.16], [1.404, 4.589, 6.617], [-0.08, 7.715, 10.236], [8.71, 7.113, 13.149], [8.938, 6.659, 6.608], [8.978, 0.225, 6.836], [2.294, 2.484, 17.485], [2.813, 1.052, 8.915], [10.226, 3.298, 12.749], [2.448, 2.4, 9.896], [1.573, 1.558, 10.975], [4.136, 8.017, 14.667], [5.921, 8.349, 17.649], [8.029, 9.513, 7.394], [6.531, 0.482, 16.218], [9.366, 1.352, 22.04], [4.119, 9.185, 20.939], [0.62, 7.746, 22.463], [5.868, 1.35, 22.04], [7.602, 4.036, 16.376], [9.366, 6.601, 22.039], [3.832, 9.331, 18.839], [2.368, 8.068, 20.646], [7.616, 9.188, 20.942], [2.368, 6.598, 22.036], [4.086, 3.97, 18.876], [0.614, 5.305, 22.406], [0.618, 3.934, 20.937], [9.577, 5.792, 18.339], [7.612, 5.308, 22.412], [2.343, 0.504, 15.078], [0.902, 9.198, 18.819], [7.619, 2.5, 22.466], [0.221, 1.092, 18.096], [5.868, 2.82, 20.651], [2.26, 9.931, 16.778], [7.619, 7.749, 22.467], [4.117, 7.746, 22.465], [7.616, 3.938, 20.94], [3.815, 6.512, 18.392], [7.304, 7.774, 16.301], [5.775, 10.165, 18.225], [7.658, 9.875, 18.875], [2.368, 2.818, 20.645], [4.116, 2.497, 22.465], [9.565, 9.902, 18.249], [7.613, 0.058, 22.415], [9.356, 0.099, 20.455], [6.086, 3.382, 17.47], [3.569, 9.519, 14.291], [0.62, 2.496, 22.464], [2.363, 0.094, 20.454], [2.346, 4.905, 18.096], [3.92, 6.757, 13.658], [1.138, 6.61, 18.086], [2.908, 5.328, 14.87], [9.47, 4.703, 16.68], [8.902, 9.996, 16.387], [8.606, 2.2, 16.534], [0.618, 9.184, 20.938], [9.366, 8.072, 20.651], [5.863, 0.097, 20.455], [0.614, 0.055, 22.407], [4.118, 3.935, 20.938], [2.364, 5.344, 20.453], [7.686, 4.857, 18.672], [4.315, 1.149, 18.203], [5.868, 6.598, 22.039], [5.862, 5.347, 20.453], [2.587, 8.004, 17.828], [0.663, 1.693, 15.229], [6.682, 3.809, 14.658], [4.118, 0.055, 22.41], [8.898, 7.603, 17.726], [5.869, 8.071, 20.651], [4.01, 4.714, 16.544], [9.355, 5.348, 20.454], [5.563, 5.34, 18.266], [2.231, 0.612, 18.442], [9.367, 2.822, 20.651], [2.368, 1.349, 22.038], [4.295, 2.677, 16.931], [4.117, 5.304, 22.409], [3.987, 1.508, 15.321], [8.319, 7.452, 14.652], [0.53, 4.136, 18.777], [4.066, 4.026, 13.847], [10.202, 1.53, 13.437], [5.523, 0.174, 14.185], [5.863, 4.481, 12.218], [1.536, 4.616, 16.181], [9.358, 10.387, 11.031], [3.113, 7.398, 15.881], [0.255, 2.913, 16.864], [6.646, 5.926, 16.579], [3.467, 5.144, 11.742]]}, "run_times": ["melt and quench of 2 cells with the learned potential PET-MAD, 64 runs (154 atoms): 1,883 to 4,346 s each on 4 vCPUs (AMD EPYC, Intel Xeon).", "r²SCAN relaxation, 128 runs (154 atoms): 101 to 874 s each on 16 vCPUs (AMD EPYC, Intel Xeon).", "HSE06 single point, 4 runs (154 atoms): 328 to 434 s each on 16 vCPUs (AMD EPYC)."]}